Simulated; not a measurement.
{"formula": "CoPdGa2", "space_group": "P4/mmm", "property": "magnetic moments under pressure", "method": {"name": "r²SCAN, from cells of slightly less and more volume with the shape and atoms relaxed, at 0 K", "program": "dft", "known_error": "In our tests of r²SCAN on three strongly magnetic metals, the net moment's fall with pressure was within 12% of the measured one in two of them, but three times too small in YFe₂, and in 29 crystals whose d ln m/d ln V was 1 or more, another meta-GGA found no magnetic order in half, and typically differed by a factor of two in the rest."}, "notes": ["The remaining notes are on the crystal's structure and ground state.", "r²SCAN puts the magnetic metals Cr, Fe and Co too low in energy beside many of their compounds, so one that has been made can seem unstable, most of all where that element is among its competing phases.", "r²SCAN can give a metal moments that are too large, or that the real one lacks, and can choose the wrong order."], "values": {"log_moment_slope_with_log_volume": 1.41, "hydrostatic_bulk_modulus_GPa": 167}, "structure": {"cell": {"a": 2.962, "c": 5.977}, "sites": [["Co", "1a", 0, 0, 0], ["Pd", "1b", 0, 0, 0.5], ["Ga", "2h", 0.5, 0.5, 0.2258]], "relaxed_in": "r²SCAN", "starting_structure": "a calculated one from the Alexandria database"}, "ground_state": {"method": "r²SCAN", "program": "dft", "energy_above_hull_meV_per_atom": 47, "magnetic_order": "ferromagnetic"}, "notes_on_the_results": {"notes": ["With 2% less and more volume (steps of 0.02 in ln V), and the shape and atoms relaxed, in the same magnetic order, the pressure changes by +3.53 and −3.16 GPa, which is a bulk modulus of 167 GPa. Each 1% of volume changes a by 0.33% and c by 0.33%.", "The integral of the spin density's size, which is 0.32 μB per atom, changes by −2.74% when squeezed and by +2.89% when stretched, so d ln m/d ln V is 1.41. The net moment changes by −0.021 and +0.023 μB per formula unit."]}, "run_times": {"this_property": ["r²SCAN relaxation in a fixed cell, 5 runs (4 atoms, 3,872 k-points, spin-polarised): from 9 s (1 step) to 26 s (3 steps) on 16 vCPUs (Intel Xeon), summing to 75 s."]}}